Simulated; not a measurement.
{"formula": "ZrGeTe4", "space_group": "Cmc2_1", "property": "dielectric response", "method": {"name": "r²SCAN perturbation theory for the field, and r²SCAN+rVV10 finite displacements for the vibrations, at 0 K", "program": "dft"}, "notes": ["In our tests on crystals that have gaps under 1.5 eV and no Pb or Bi, the electronic permittivity was up to 40% off.", "The indices and the reflectance, at normal incidence, hold well below the gap and above the vibrations, and the polarisability is by Clausius and Mossotti's relation. A single permittivity is a mean over directions, and the single index and the reflectance follow from the mean electronic permittivity. The principal indices are listed lowest first, and the birefringence is their spread.", "Tensors have x along a and y in the plane of a and b, and a Born tensor is that of the atom at its site's listed position, with a row for each direction of the field. An element's sites are numbered in the structure's order.", "The listed frequencies are harmonic, at Γ and transverse, with each degenerate set given once. Stability away from Γ wasn't calculated.", "The static permittivity is for a cell that keeps its shape, so it leaves out any part from a piezoelectric strain.", "The values leave out spin–orbit coupling."], "caution": "Some of these results are doubtful; see the notes after them.", "structure": {"cell": {"a": 4.007, "b": 16.194, "c": 11.078}, "sites": [["Zr", "4a", 0, 0.1529, 0], ["Ge", "4a", 0, 0.2716, 0.1911], ["Te", "4a", 0, 0.1208, 0.7264], ["Te", "4a", 0, 0.2217, 0.4233], ["Te", "4a", 0, 0.3994, 0.6859], ["Te", "4a", 0, 0.4815, 0.4698]], "relaxed_in": "r²SCAN+rVV10", "starting_structure": "a measured one from the Crystallography Open Database"}, "values": {"static_permittivity": 16.7, "electronic_permittivity": 13.5, "ionic_permittivity": 3.18, "refractive_index": 3.67, "principal_refractive_indices": [3.16, 3.864, 3.946], "birefringence": 0.785, "reflectance_below_the_gap": 0.327, "electronic_polarisability_Å3_per_formula_unit": 34.6, "static_permittivity_tensor": [[20.6, 0, 0], [0, 10.9, 0], [0, 0, 18.5]], "electronic_permittivity_tensor": [[14.9, 0, 0], [0, 9.99, 0], [0, 0, 15.6]], "born_charges_e": [{"site": "Zr", "mean": 2.36, "tensor": [[4.1, 0, 0], [0, 0.77, -0.21], [0, -0.38, 2.21]]}, {"site": "Ge", "mean": 2.25, "tensor": [[3.01, 0, 0], [0, 1.42, 0.42], [0, 0.11, 2.33]]}, {"site": "Te1", "mean": -1.23, "tensor": [[-2.01, 0, 0], [0, -0.64, 0.27], [0, 0.39, -1.05]]}, {"site": "Te2", "mean": -2.16, "tensor": [[-2.63, 0, 0], [0, -1.1, -0.47], [0, -0.86, -2.76]]}, {"site": "Te3", "mean": -1.03, "tensor": [[-0.85, 0, 0], [0, -0.57, -0.84], [0, -0.41, -1.68]]}, {"site": "Te4", "mean": -0.18, "tensor": [[-1.61, 0, 0], [0, 0.13, -0.41], [0, -0.6, 0.94]]}], "infrared_active_frequencies_cm-1": [43, 56, 58, 65, 75, 77, 83, 85, 87, 92, 99, 103, 110, 116, 119, 167, 174, 175, 177, 179, 185, 187, 201, 221, 221, 237, 239], "permittivity_that_each_adds": [0.19, 0.13, 0.05, 0.47, 0.1, 0.04, 0.0, 0.01, 0.23, 0.0, 0.06, 0.0, 0.0, 0.0, 0.03, 0.39, 0.01, 0.55, 0.75, 0.0, 0.01, 0.01, 0.02, 0.04, 0.04, 0.01, 0.02], "other_optical_frequencies_cm-1": [42, 53, 74, 87, 168, 176], "highest_polar_longitudinal_frequency_cm-1": 240}, "measured": ["Measured: highest zone-centre phonon 240.8 cm⁻¹ (Raman)."], "ground_state": {"method": "r²SCAN+rVV10", "program": "dft", "energy_above_hull_meV_per_atom": 0, "magnetic_order": "none"}, "notes_on_the_results": {"notes": ["Light that passes straight through the layers has indices of 3.864 and 3.946, which differ by 0.082. The least direct gap is only 0.55 eV in r²SCAN, whose gaps are usually too narrow, so the electronic permittivity and the figures that follow from it may be too large. In our tests r²SCAN's ε∞ was 7% above measurement in GaAs, but 29% in Cu₂O, whose band edge has d states.", "For a field straight across the layers the static permittivity is 10.9. Of the 3.18 that the ions add to the mean permittivity, 0.75 comes from the vibration at 177 cm⁻¹ (kinetic energy 56% Ge and 37% Te), 0.55 from that at 175 cm⁻¹ (35% Te, 34% Zr and 30% Ge) and 0.47 from that at 65 cm⁻¹ (96% Te). The lowest vibration that adds 0.1 or more is at 43 cm⁻¹ (81% Te and 14% Ge), and adds 0.19. The polar vibrations' mean frequency, weighted by what each adds and taken over inverse squares, is 89 cm⁻¹.", "The lowest optical vibration's kinetic energy is 85% Te and 15% Zr, and the highest one's 49% Ge, 31% Zr and 19% Te.", "The remaining notes are on the crystal's structure and ground state.", "In r²SCAN+rVV10, a gap as narrow as this crystal's is often half the real one, or less."], "on_the_method": {"known_error": "In our tests against measurements, in r²SCAN, electronic permittivities over 5, in transition metals' compounds, were typically 16% too high (12 crystals), and static ones under 20 in those compounds were 13% off (10, mostly measured at room temperature)."}}, "run_times": {"this_property": ["r²SCAN+rVV10 finite-difference Γ-point phonons with their ground state (12 atoms, 120 k-points): 5.0 min on 16 vCPUs (AMD EPYC).", "r²SCAN DFPT permittivity and Born charges with their ground state (12 atoms, 120 k-points, further k-points of its own for the field's response): 2.6 min on 16 vCPUs (AMD EPYC).", "Together these used 2.0 vCPU-hours."]}}